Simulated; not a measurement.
{"formula": "TiSn3O8", "space_group": "Immm", "property": "point defect", "of": {"defect": "Al on Sn's site", "site": ["Sn", "2b", 0, 0.5, 0.5]}, "method": {"name": "HSE06 supercell at one k-point, with the atoms relaxed from where r²SCAN left them after a search in PBEsol, and corrected for its size, with r²SCAN's changes of energy in a larger supercell of 252 atoms", "program": "VASP 6.6.1, with our DFT code for the band gap and the permittivities, and pydefect 0.10.1 for the correction", "known_error": "Only two deep acceptors' levels were checked, which were 0.06 and 0.13 eV deeper than measured; it binds localised holes less deeply than our study in r²SCAN, by up to 2 eV in the widest gaps; those tests had no larger supercell and no relaxation in the hybrid."}, "notes": ["This Al has no valence electron left to give once the defect's charge is −1, so at +1 the further holes are on the host's atoms, some of which may have formed a new bond. Only the nearest neighbours are listed, so longer bonds may be left out. An element's sites are numbered in the order in which the structure lists them.", "The remaining notes are on the crystal's structure and ground state.", "The gap in r²SCAN is typically 20 to 30% too narrow, by our tests."], "caution": "Some of these results are doubtful; see the notes after them.", "values": {"host_band_gap_eV": 3.78, "stable_charges": [1, 0, -1], "transition_levels": [{"charges": "+1/0", "above_valence_band_eV": 0.39, "below_conduction_band_eV": 3.39}, {"charges": "0/-1", "above_valence_band_eV": 0.62, "below_conduction_band_eV": 3.16}], "capture_of_a_carrier": {"charge_before": 0, "captures": "electron", "zero_phonon_line_eV": 3.16, "relaxation_energy_eV": 1.45, "mean_phonon_energy_meV": 53, "huang_rhys_factor": 27.1, "classical_barrier_to_nonradiative_capture_eV": 0.51, "emission_peak_if_radiative_eV": 1.72, "emission_width_at_300_K_eV": 0.74}}, "structure": {"cell": {"a": 6.291, "b": 6.669, "c": 6.681}, "sites": [["Ti", "2a", 0, 0, 0], ["Sn", "2b", 0, 0.5, 0.5], ["Sn", "4f", 0.2492, 0.5, 0], ["O", "4g", 0, 0.2997, 0], ["O", "4h", 0, 0.1964, 0.5], ["O", "8m", 0.2392, 0, 0.1906]], "relaxed_in": "r²SCAN", "starting_structure": "an ordered model of a disordered alloy, made by putting other elements into a structure from the Materials Project or the Crystallography Open Database and relaxing it with the learned potential PET-OMat"}, "ground_state": {"method": "r²SCAN", "program": "our DFT code", "energy_above_hull_meV_per_atom": 28, "magnetic_order": "none"}, "notes_on_the_results": {"notes": ["Charges from +1 to −1 were calculated, in a supercell of 96 atoms whose images lie 11.3 Å apart. There, at one mean-value k-point, away from Γ, VASP relaxed 24 defect structures with PBEsol, and then, with r²SCAN, the best at each charge that the defect held. A relaxation stops, often at its first step in the second functional, once it is predicted to gain under 4 meV more in the first or 8 meV in the second, and that gain is counted. One that runs out of steps may have up to 50 meV left. The size correction (after Kumagai and Oba) uses a static permittivity of 19 to 23 by axis. Each of two sites of Sn had its own search through the charges. The numbers here are for the site Sn1, on which the defect costs least in r²SCAN, to within 0.05 eV, at a charge of 0.", "VASP then relaxed the perfect cell and four of the defect's structures in HSE06, on the same lattice. The perfect cell's atoms moved by up to 0.01 Å, which gained 0.01 eV, and the defect's structures were given the same moves beforehand. The valence-band top is the perfect cell's highest level, moved by r²SCAN's step from its k-point to the true top. The gap of 3.78 eV is HSE06's by our DFT code on r²SCAN's structure, plus the 0.02 eV by which relaxing widened it at the cell's k-point. These values leave out spin–orbit coupling, which hardly changes the ground state's gap.", "With r²SCAN, VASP also relaxed the states that are stable or nearly so in a larger supercell, of 252 atoms whose images lie 14.8 Å apart, and corrected them likewise. That changed their energies by −0.04 eV at +1, −0.03 eV at 0 and −0.05 eV at −1. HSE06 wasn't run in that cell, and its energies at those charges are given the same changes.", "As the Fermi level rises through the gap, the defect's charge goes from +1 to 0, then −1. (+1/0) lies 0.39 eV above the valence-band top and 3.39 eV below the conduction-band bottom. (0/−1) lies 0.62 eV above the valence-band top and 3.16 eV below the conduction-band bottom.", "Counting from the valence-band top, the study from r²SCAN's energies, in HSE06's gap of 3.76 eV on r²SCAN's structure, has (+1/0) unsettled at 0.00 eV; (0/−1) at 0.75 eV. That study's energy at a charge of 0 isn't plain r²SCAN's, whose self-interaction tends to spread a carrier. The trapped hole's energy is taken from its orbital, as calculated in the same structure without that carrier.", "At a charge of −1, it has 6 O at 1.93 to 1.98 Å, where Sn had 6 O at 2.03 to 2.07 Å. At a charge of 0, with one unpaired electron and 80% of the atoms' spin on one O, it has 6 O at 1.90 to 2.00 Å, where Sn had 6 O at 2.03 to 2.07 Å. At a charge of +1, it has 6 O at 1.79 to 2.03 Å, where Sn had 6 O at 2.03 to 2.07 Å, and lies 0.3 Å off the site, and one O atom has moved 0.9 Å off its site.", "The defect's own relaxation in HSE06 gained 0.05 eV at +1, 0.04 eV at 0 and 0.02 eV at −1. With self-interaction taken out, the study in r²SCAN traps a hole 0.75 eV from the valence-band top, at a charge of 0. Methods can differ by half an eV or more on such a carrier, even on one structure.", "At a charge of 0 the defect can capture an electron from the conduction-band bottom, which frees 3.16 eV. The atoms then move, by 2.7 amu^½ Å in mass-weighted distance, and give 1.45 eV to phonons, so the emission peaks at 1.72 eV. Of that relaxation, 0.32 eV is the correction for the cell's size, mostly for the ions' polarisation beyond it. The motion and its forces are only those within the cell. By the forces that set off that motion, the phonons' mean energy is 53 meV, and so the Huang–Rhys factor is 27. That makes the band 0.65 eV wide at half its height in the cold, and 0.74 eV at 300 K. The two states' parabolas cross 0.51 eV up, which is the classical barrier to capture without light. Any error in HSE06's gap passes into these energies. Stiff modes rule the phonons' mean energy, so the Huang–Rhys factor is a lower bound. In our one test, HSE06 put the emission of C in GaN 0.6 eV too low.", "The levels on the other site are only for information, and are from r²SCAN's energies in the first supercell, counted from HSE06's valence-band top. On Sn2 it costs 0.07 eV more in mid-gap, and has (+1/0) unsettled at 0.52 eV; (0/−1) at 0.83 eV.", "The charge 0 is stable by only 0.11 eV, which is within this method's error, so it may not be stable at all. In the study in r²SCAN, the last hole at a charge of +1 is bound hardly more deeply, if at all, than one that traps itself in the perfect crystal, which gains 0.26 eV with its self-interaction avoided. So it may belong or pass to the host, and that charge may not be stable. In such a compound of Ti, HSE06's gap may be too wide as well as too narrow, and the levels' depths err with it."]}, "run_times": {"this_property": ["Our DFT code, r²SCAN single point (12 atoms, 4×4×4 k-mesh): 6 s on 4 vCPUs (Intel Xeon Platinum 8375C).", "Our DFT code, HSE06 single point with band energies (12 atoms, 4×4×4 k-mesh, bands at 1 k-point): 25 s on 16 vCPUs (Intel Xeon).", "Our DFT code, r²SCAN single point with band energies (12 atoms, 5×5×5 k-mesh, bands at 4 k-points): 8 s on 4 vCPUs (Intel Xeon 6975P-C).", "Our DFT code, r²SCAN DFPT Γ-point phonons, permittivity and Born charges with their ground state (12 atoms, 108 k-points, further k-points of its own for the field's response): 29 s on 16 vCPUs (Intel Xeon).", "pydefect, finite-size charge corrections, 40 runs: 2 to 3 s each on 4 vCPUs, summing to 87 s.", "Its runs, timed or not, include those on the perfect crystal, and the semilocal search for the defect's structures."]}}